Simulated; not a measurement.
{"formula": "Pb2ScInBr8", "space_group": "P2/m", "property": "effective masses", "method": {"name": "r²SCAN+rVV10 without spin–orbit coupling or phonons, as the bare bands' conductivity masses, averaged over each edge's carriers at 300 K", "program": "The DFT code and BoltzTraP2 26.3.1", "known_error": "Without spin–orbit coupling, masses in compounds of Tl, Pb, Bi, Po or At can be far off, and in our tests on two lead chalcogenides were about four times the measured ones or more."}, "notes": ["A carrier's mass is the harmonic mean over directions.", "The distance to the next band is the least at one k-point, among the states within 0.1 eV of the edge.", "Spin–orbit coupling on its heavy atoms can change the masses markedly.", "Coordinates of k are in the reciprocal axes of the conventional cell.", "The remaining notes are on the crystal's structure and ground state.", "Without spin–orbit coupling, the gap in r²SCAN+rVV10 of a compound of Pb, Bi or Po can be far wider than the real one, as it is in PbTe and Bi₂Te₃.", "With spin–orbit coupling a gap in r²SCAN+rVV10 is usually too narrow, so it needn't be nearer the real one than the gap without."], "values": {"electron_mass_mₑ": 1.1, "electron_masses_by_direction_mₑ": {"at 22° from the normal to the bc plane": 0.8, "at 21° from [10−1]": 0.85, "along b": 2.5}, "electron_density_of_states_mass_mₑ": 1.3, "effective_density_of_conduction_states_at_300_K_per_cm3": 3.8e+19, "conduction_bottom_at": "zone-boundary point k = (0.5, 0.5, −0.5)", "distance_to_the_next_conduction_band_eV": 0.17, "hole_mass_mₑ": 0.78, "hole_masses_by_direction_mₑ": {"along b": 0.36, "along [10−1]": 1.1, "at 4° from [101]": 5.5}, "hole_density_of_states_mass_mₑ": 1.9, "effective_density_of_valence_states_at_300_K_per_cm3": 6.7e+19, "valence_top_at": "near k = (0.19, 0.5, −0.19)", "distance_to_the_next_valence_band_eV": 1.25}, "structure": {"cell": {"a": 6.596, "b": 8.926, "c": 7.007, "beta": 91.2}, "sites": [["Pb", "2i", 0, 0.2452, 0], ["Sc", "1g", 0.5, 0, 0.5], ["In", "1h", 0.5, 0.5, 0.5], ["Br", "2m", 0.2825, 0, 0.8204], ["Br", "2n", 0.2426, 0.5, 0.8698], ["Br", "4o", 0.2579, 0.2112, 0.3603]], "relaxed_in": "r²SCAN+rVV10", "starting_structure": "a calculated one from the Alexandria database"}, "ground_state": {"method": "r²SCAN+rVV10", "program": "dft", "energy_above_hull_meV_per_atom": 73, "magnetic_order": "none"}, "run_times": {"this_property": ["r²SCAN+rVV10 single point with band energies, 6 runs (12 atoms, 24 k-points): from 10 s (bands at 48 k-points) to 26 s (bands at 320 k-points) on 16 vCPUs (Intel Xeon), summing to 1.7 min.", "r²SCAN+rVV10 single point with band energies (12 atoms, 24 k-points, bands at 1 k-point): 13 s on 4 vCPUs (Intel Xeon).", "BoltzTraP2, band interpolation and Boltzmann transport (12 atoms, 4 bands, 697 irreducible k-points): 22 s on 4 vCPUs (Intel Xeon).", "Together these used 30 vCPU-minutes."]}}